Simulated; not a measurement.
{"formula": "Lu2CuB4O10", "space_group": "P2_1/c", "property": "Bader charges", "method": {"name": "r²SCAN+U (U = 3 eV on Cu), with Bader's analysis of the density", "program": "our DFT code", "known_error": "In our tests on over 100 crystals, our DFT code's and VASP's mean charges of an element differed by 0.01 e in the median, and by about 0.3 e at most, in perchlorates, where our DFT code's match a calculation with all the electrons."}, "notes": ["Sites are numbered by element in the order of the structure's list, and are given only where an element's atoms differ by 0.05 e or more.", "A Bader charge is not an oxidation state: in a salt it's usually smaller, and in an alloy it also counts how the atoms share the space.", "Our own script averages the atoms' charges, and gives any maximum of the density on a bond between two like atoms of a non-metal or metalloid to those atoms.", "The remaining notes are on the crystal's structure and ground state.", "In our tests on ten oxides and oxychlorides of divalent Cu, the gap in r²SCAN with a U missed measured ones by 0.4 eV on average, and was from 1.0 too narrow to 0.4 too wide.", "r²SCAN+U can choose the wrong magnetic order, or give one to a crystal that really has none."], "caution": "The crystal's structure or ground state is in some doubt; see the notes after the results.", "structure": {"cell": {"a": 4.52, "b": 7.176, "c": 9.256, "beta": 89.82}, "sites": [["Lu", "4e", 0.0023, 0.1025, 0.3354], ["Cu", "2a", 0, 0, 0], ["B", "4e", 0.4641, 0.7311, 0.9196], ["B", "4e", 0.469, 0.097, 0.8368], ["O", "4e", 0.2145, 0.5902, 0.6663], ["O", "4e", 0.2328, 0.6087, 0.96], ["O", "4e", 0.3218, 0.5903, 0.3604], ["O", "4e", 0.3361, 0.1643, 0.6987], ["O", "4e", 0.3517, 0.2199, 0.9526]], "relaxed_in": "r²SCAN+U (U = 3 eV on Cu)", "starting_structure": "a measured one from the Crystallography Open Database"}, "values": {"mean_charges_e": {"Lu": 2.26, "Cu": 1.23, "B": 2.43, "O": -1.55}, "charges_of_unlike_sites_e": {"O1": -1.49, "O2": -1.52, "O3": -1.54, "O4": -1.6, "O5": -1.59}, "mean_basin_volumes_Å3": {"Lu": 11.5, "Cu": 8.8, "B": 1.2, "O": 11.4}}, "ground_state": {"method": "r²SCAN+U", "program": "our DFT code", "energy_above_hull_meV_per_atom": 0, "magnetic_order": "ferromagnetic", "kind_of_order_is_decided_in_this_method": false}, "notes_on_the_results": {"notes": ["The remaining notes are on the crystal's structure and ground state.", "The magnetic order is undecided, since the lowest states are too close to rank with confidence."]}, "run_times": {"this_property": ["Our DFT code, r²SCAN+U single point with Bader charges (34 atoms, 120 k-points, spin-polarised): 79 s on 16 vCPUs (AMD EPYC)."]}}